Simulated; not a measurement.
{"formula": "CoO2H", "space_group": "R-3m", "property": "refractive index and optical absorption", "method": {"name": "r²SCAN+U by independent particles, moved to HSE06's gap, without excitons, local fields, phonons or spin–orbit coupling", "program": "dft"}, "notes": ["The onsets share the error of HSE06's gap. In our tests on eight compounds of Cr, Fe, Co or Ni without moments, HSE06's gap was always wider than the measured one, by 0.5 to 2.3 eV, about as much as it lay above plain r²SCAN's.", "Coordinates of k are in the reciprocal axes of the conventional cell.", "The remaining notes are on the crystal's structure and ground state.", "A real form can lie above another if it is made at high pressure or temperature. DFT can also misrank two forms, as r²SCAN puts rutile above anatase, and hcp Co above bcc.", "In a compound of low-spin Fe, Co or Ni without moments, the gap in r²SCAN+U can be too wide as well as too narrow."], "caution": "Some of these results are doubtful; see the notes after them.", "values": {"refractive_index_at_long_wavelengths": 2.2, "electronic_permittivity": 4.84, "refractive_index_at_589_nm": 2.28, "refractive_index_at_589_nm_by_polarisation": {"across c": 2.29, "along c": 2.25}, "birefringence_at_long_wavelengths": 0.043, "birefringence_at_589_nm": 0.049, "abbe_number": 21, "onset_of_direct_absorption_at_1_per_μm_eV": 4.19, "onset_above_band_gap_eV": 0.15, "onset_of_direct_absorption_at_10_per_μm_eV": 4.38, "direct_absorption_at_589_nm_per_μm": 0, "efficiency_of_an_ideal_solar_cell_0.5_μm_thick_by_direct_absorption_percent": 0.0}, "structure": {"cell": {"a": 2.849, "c": 12.951}, "sites": [["Co", "3a", 0, 0, 0], ["O", "6c", 0, 0, 0.4074], ["H", "3b", 0, 0, 0.5]], "relaxed_in": "r²SCAN+U (U = 2.3 eV on Co)", "starting_structure": "a calculated one from the Materials Project"}, "ground_state": {"method": "r²SCAN+U", "program": "dft", "energy_above_hull_meV_per_atom": 8, "magnetic_order": "none"}, "notes_on_the_results": {"notes": ["The shift to HSE06's gap, of 1.36 eV, is probably set by d or f levels. It would then be false for the other transitions, and this spectrum far from the real one.", "Every transition is moved up by 1.36 eV, which makes the least direct gap 4.19 eV, as in HSE06. The band gap in HSE06 is 4.04 eV, and without phonons nothing is absorbed between the two.", "The transition across r²SCAN+U's least direct gap, at a point near k = (0, 0.24, 1.07), is weak: its Kane energy 2|p|²/m is 0.31 eV, as a mean over polarisations (0.08 across c and 0.79 along c). The first transition at that point whose mean Kane energy is 1 eV or more lies 3.01 eV higher.", "The polarisations' onsets lie close together: their spread, from where one reaches 1 per μm to where all do, is 0.04 eV.", "Up to 11 eV, the mean ε₂, smoothed, has peaks of 8.4 at 5.6 eV and 10 at 7.7 eV.", "If this gap lies between the filled and the empty d levels of Co, HSE06 may overstate it, since in pyrite it sets such levels over 1 eV farther apart than GW does (Zhang and Jiang, 2021, Front. Chem. 9, 747972). The onsets would then be too high, and the index too low.", "The remaining notes are on the crystal's structure and ground state.", "The crystal lies 8 meV per atom above another structure of this formula, one from our own calculations in space group P2_1/m."], "on_the_method": {"known_error": "In our test on pyrite, in which so large a shift was set by d levels, this method put the edge of absorption over 1 eV too high."}}, "run_times": {"this_property": ["HSE06 single point with band energies (4 atoms, 320 k-points, bands at 5 k-points): 5 s on 16 vCPUs (AMD EPYC).", "r²SCAN+U single point with independent-particle optics, 2 runs (4 atoms, 1,323 k-points): 5 s (1 k-point for the optics, 12 empty bands) and 76 s (15 empty bands) on 4 vCPUs (AMD EPYC).", "Together these used 6.7 vCPU-minutes."]}}